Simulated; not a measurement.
{"material": "amorphous SiO₂/largely crystalline HfO₂ with an oxide layer of 75% P and 25% Sr", "family": "dipole layers between amorphous silica and largely crystalline hafnia", "design": {"dopant": "Sr", "codopant": "P", "share": 75}, "added_cations_1e14_per_cm2": {"P": 5.44, "Sr": 1.81}, "method": "Learned potentials made this structure. NEP89 quenched the two films, and PET-MAD relaxed them, and then, with every mass set to 25 u, melted the middle of the stack at 5000 K, held it at 3200 K for 4.5 ps, cooled it to 1400 K in 9 ps and then to 100 K, and relaxed it. r²SCAN at 500 eV (PAW, Γ point, dipole correction) then relaxed it for up to 12 steps, towards 0.12 eV/Å. Atoms tagged 0 stayed where the potentials put them, and those tagged 2 moved as one body. The undoped stacks' and crystalline oxides' values were calculated beforehand in the DFT code, with the same PAW files. A threshold shift is the vacuum step of a blank, which is the same stack with a layer of HfO₂, less this stack's. In trials with P alone, no chain of bonds joined the silica to the hafnia in 3 of 16 cells. The shift of such a cell is that of two separate faces with the oxide between them, and not of a bonded gate stack.", "check_against_measurements": "This method missed its check: for six elements, differences between mean shifts were 0.32 V off, where 0.25 was allowed and predicting no change gives 0.44. That supports a large change's direction, and not its size. The other quantities are unchecked. No measured shift was compared for P. Measured with Sr alone, in other stacks: the most negative of five caps of unknown dose (Kirsch et al., Applied Physics Letters, 2008), whose shifts were 0.25 to 0.6 V in size (Sivasubramani et al., VLSI Symposium 2007).", "limits": "There is no silicon channel, gate metal or fixed charge, and the layer was put at the interface by hand. The potentials have no explicit long-range electrostatics. PET-MAD's energies favour large dipoles more than r²SCAN's do, so it probably exaggerates differences between layers. The slab's free faces can set its gap. The melt's height is fixed by an assumed volume for each oxide, which the added thickness mostly repeats.", "note": "This is one small glass. Its step scatters from glass to glass by 0.6 to 1.2 V, depending on the layer, so only the mean of many is a prediction. A state's shares are as the DFT code divides it among the atoms, and another division would give other shares.", "zero_of_the_shifts": "The blank only adds HfO₂ to HfO₂, which should shift nothing, yet its vacuum step lies 0.26 ± 0.05 V from that of the stack with no layer, for an unknown cause. So the zero of these shifts is unsure by about that much, and those from the blank were mostly more negative than the measured ones.", "threshold_shift_of_all_cells_V": {"mean": -0.526, "standard_error": 0.096, "cells": 126, "mean_from_the_stack_with_no_layer": -0.262}, "r2SCAN": {"vacuum_step_hafnia_less_silica_eV": 0.057, "slab_gap_eV": 4.09, "highest_filled_state_shares": {"O": 0.94, "Si": 0.0, "Hf": 0.06, "Sr": 0.0, "P": 0.0}, "lowest_empty_state_shares": {"O": 0.72, "Si": 0.27, "Hf": 0.0, "Sr": 0.01, "P": 0.0}, "threshold_shift_V": -1.55, "largest_force_left_eV_per_angstrom": 0.068, "dopants": {"P": {"effective_coordination_number": 3.86, "oxygen_bond_angstrom": 1.542, "share_of_its_oxygens_on_Si": 0.0, "share_of_its_oxygens_on_Hf": 0.59}, "Sr": {"effective_coordination_number": 4.99, "oxygen_bond_angstrom": 2.534, "share_of_its_oxygens_on_Si": 0.18, "share_of_its_oxygens_on_Hf": 0.18}}, "Si_O_Si_bridges": 48, "oxygens_on_one_Si": 0, "O_O_bonds": 0}, "HSE06_on_that_structure": {"vacuum_step_hafnia_less_silica_eV": -0.007, "slab_gap_eV": 5.053}, "structure_from_the_learned_potentials": {"cell_angstrom": [10.5, 10.5, 30.0], "elements": "O Si Si O O Si Si O O Si O O Si O O O O O Si O O O O O O O O O Si O O Si O O O Si Si O O O Si O O O Si O O Si O O Si Si Si O Si O O O O Si O O Si Si Si O Si Si O O O O Hf Hf O Hf Hf O O O Hf Hf O O O O O O O O O O Hf O O O Hf Hf Hf O O O O O O Hf O Hf O O O O O O O O O Hf Hf Hf O O O Hf O O O Hf O O Hf Hf Hf O O Hf O O Hf O O Hf O Hf O Sr O O P P P Sr O P O P P O O O O O O O O O O O O", "tags": "1000101111101001001100001010101011101111000010000101110001101010001001101211121122121222121222211212211122211212112222212111111212112122221111221111111111111111111111111", "positions_angstrom": [[10.275, 0.054, 9.974], [2.773, 7.508, 6.06], [5.548, 6.995, 6.864], [3.584, 1.217, 7.805], [2.588, 1.353, 10.167], [3.217, 6.475, 8.571], [10.375, 5.002, 10.57], [2.893, 2.824, 12.252], [4.424, 10.063, 9.928], [4.613, 9.763, 11.53], [8.24, 2.527, 9.197], [2.497, 7.604, 7.66], [2.435, 1.324, 11.786], [8.548, 8.969, 5.902], [0.393, 4.509, 6.639], [10.375, 8.97, 12.144], [6.854, 7.806, 7.376], [10.115, 5.268, 9.002], [3.951, 1.024, 9.342], [4.463, 8.173, 11.895], [9.142, 8.653, 8.473], [6.147, 5.694, 6.103], [2.276, 0.732, 5.673], [8.913, 0.657, 7.44], [1.354, 4.402, 10.87], [10.33, 0.14, 5.295], [0.91, 0.942, 12.178], [8.212, 4.478, 7.346], [10.212, 10.492, 11.613], [4.796, 1.503, 5.523], [9.176, 4.049, 11.123], [2.027, 4.667, 6.593], [3.055, 6.814, 10.112], [8.726, 0.32, 12.102], [5.148, 2.054, 9.751], [0.05, 9.358, 8.893], [5.302, 3.662, 9.514], [3.437, 0.117, 12.32], [6.061, 10.332, 12.028], [1.964, 7.653, 12.266], [6.69, 4.342, 6.803], [7.545, 0.778, 5.179], [4.416, 7.71, 5.908], [2.776, 3.269, 6.183], [7.33, 0.606, 11.36], [5.593, 3.934, 7.946], [2.401, 5.958, 5.625], [9.656, 5.201, 7.454], [9.346, 6.672, 6.844], [7.228, 2.213, 11.61], [8.824, 0.057, 5.908], [2.887, 4.215, 11.396], [0.604, 7.788, 11.349], [0.854, 8.269, 9.818], [1.202, 10.078, 6.0], [2.55, 5.073, 8.081], [4.798, 6.534, 8.225], [10.28, 6.41, 11.368], [3.919, 4.206, 10.133], [6.364, 1.635, 5.936], [6.591, 4.285, 10.296], [6.475, 1.238, 7.518], [7.854, 3.302, 10.581], [3.366, 1.736, 6.29], [7.773, 1.135, 8.502], [0.888, 9.844, 7.591], [3.341, 7.007, 11.678], [8.456, 7.984, 7.168], [6.737, 3.186, 5.691], [3.441, 5.494, 12.266], [7.402, 0.195, 9.779], [1.851, 8.677, 5.407], [4.708, 3.16, 20.667], [4.553, 2.11, 24.395], [6.46, 7.215, 20.287], [8.058, 3.397, 20.74], [0.944, 8.229, 20.758], [2.802, 0.961, 24.819], [6.415, 9.083, 15.376], [4.624, 9.775, 19.286], [2.8, 10.027, 23.292], [6.305, 10.026, 23.29], [1.188, 4.075, 18.981], [4.552, 3.363, 22.813], [2.805, 2.166, 17.354], [6.305, 8.653, 24.76], [9.803, 8.652, 24.771], [8.063, 8.615, 22.808], [2.671, 9.73, 20.894], [2.8, 6.214, 24.82], [6.252, 9.68, 21.202], [4.553, 0.638, 23.004], [9.8, 4.772, 23.296], [8.052, 5.89, 23.0], [6.303, 0.961, 24.818], [9.946, 9.81, 21.178], [8.072, 8.32, 20.766], [4.552, 7.36, 24.392], [2.802, 5.655, 19.424], [1.044, 8.614, 22.808], [8.055, 3.365, 22.811], [9.688, 1.962, 20.774], [1.466, 2.974, 15.585], [2.888, 2.0, 20.781], [1.051, 0.641, 23.003], [2.799, 4.774, 23.298], [4.551, 5.888, 23.005], [1.026, 3.063, 20.738], [6.361, 4.475, 21.235], [6.304, 3.402, 24.766], [1.047, 1.481, 19.126], [8.054, 0.641, 23.0], [6.942, 7.791, 17.572], [3.597, 1.514, 15.036], [1.051, 3.363, 22.816], [2.798, 8.653, 24.76], [6.302, 6.212, 24.819], [8.054, 2.108, 24.394], [6.302, 4.774, 23.295], [5.964, 6.122, 18.555], [4.553, 8.613, 22.808], [8.067, 9.819, 19.406], [8.664, 9.34, 16.581], [6.289, 0.43, 19.507], [6.476, 1.971, 20.877], [9.805, 4.404, 21.19], [2.748, 7.126, 21.019], [8.054, 7.36, 24.391], [4.279, 7.093, 18.988], [9.798, 3.4, 24.77], [9.71, 0.471, 19.435], [3.061, 0.629, 19.257], [1.049, 7.361, 24.393], [2.713, 4.475, 21.131], [9.799, 6.209, 24.821], [9.802, 10.022, 23.294], [9.802, 0.957, 24.821], [1.05, 5.889, 23.005], [4.452, 8.317, 20.647], [10.028, 0.867, 17.229], [4.747, 1.757, 19.093], [0.709, 2.755, 17.492], [2.802, 3.403, 24.771], [1.051, 2.107, 24.398], [3.309, 6.43, 15.12], [6.101, 1.122, 15.279], [8.464, 0.972, 15.216], [3.816, 3.911, 15.628], [7.898, 3.234, 17.75], [1.302, 8.528, 17.898], [2.953, 2.591, 15.851], [2.102, 8.755, 14.83], [6.515, 10.36, 17.448], [7.057, 9.077, 16.729], [1.587, 7.343, 18.884], [3.721, 5.475, 16.193], [9.458, 0.109, 15.921], [0.32, 9.254, 18.906], [7.492, 4.412, 18.742], [2.717, 5.36, 17.333], [6.883, 2.974, 16.706], [5.151, 5.708, 16.718], [9.335, 3.537, 17.279], [0.801, 7.979, 16.618], [9.714, 7.25, 20.682], [8.038, 2.036, 18.808], [4.608, 4.623, 19.267], [2.436, 9.558, 17.736], [0.124, 10.14, 15.11]]}, "structure_after_r2SCAN": {"cell_angstrom": [10.5, 10.5, 30.0], "elements": "O Si Si O O Si Si O O Si O O Si O O O O O Si O O O O O O O O O Si O O Si O O O Si Si O O O Si O O O Si O O Si O O Si Si Si O Si O O O O Si O O Si Si Si O Si Si O O O O Hf Hf O Hf Hf O O O Hf Hf O O O O O O O O O O Hf O O O Hf Hf Hf O O O O O O Hf O Hf O O O O O O O O O Hf Hf Hf O O O Hf O O O Hf O O Hf Hf Hf O O Hf O O Hf O O Hf O Hf O Sr O O P P P Sr O P O P P O O O O O O O O O O O O", "tags": "1000101111101001001100001010101011101111000010000101110001101010001001101211121122121222121222211212211122211212112222212111111212112122221111221111111111111111111111111", "positions_angstrom": [[10.298, 0.067, 9.951], [2.773, 7.508, 6.06], [5.548, 6.995, 6.864], [3.584, 1.217, 7.805], [2.576, 1.393, 10.187], [3.217, 6.475, 8.571], [10.38, 5.011, 10.576], [2.933, 2.873, 12.244], [4.392, 10.082, 9.921], [4.623, 9.782, 11.522], [8.244, 2.532, 9.179], [2.497, 7.604, 7.66], [2.448, 1.369, 11.819], [8.548, 8.969, 5.902], [0.393, 4.509, 6.639], [10.395, 8.994, 12.122], [6.854, 7.806, 7.376], [10.115, 5.268, 9.002], [3.93, 1.05, 9.358], [4.475, 8.195, 11.846], [9.142, 8.653, 8.473], [6.147, 5.694, 6.103], [2.276, 0.732, 5.673], [8.913, 0.657, 7.44], [1.371, 4.443, 10.872], [10.33, 0.14, 5.295], [0.918, 0.954, 12.165], [8.212, 4.478, 7.346], [10.22, 10.524, 11.585], [4.796, 1.503, 5.523], [9.195, 4.04, 11.109], [2.027, 4.667, 6.593], [3.05, 6.812, 10.106], [8.745, 0.352, 12.059], [5.136, 2.072, 9.75], [0.05, 9.358, 8.893], [5.308, 3.676, 9.52], [3.513, 0.212, 12.328], [6.077, 10.322, 11.986], [1.962, 7.696, 12.206], [6.69, 4.342, 6.803], [7.545, 0.778, 5.179], [4.416, 7.71, 5.908], [2.776, 3.269, 6.183], [7.332, 0.625, 11.363], [5.593, 3.934, 7.946], [2.401, 5.958, 5.625], [9.656, 5.201, 7.454], [9.346, 6.672, 6.844], [7.212, 2.228, 11.579], [8.824, 0.057, 5.908], [2.906, 4.266, 11.395], [0.608, 7.793, 11.316], [0.852, 8.261, 9.786], [1.202, 10.078, 6.0], [2.55, 5.073, 8.081], [4.798, 6.534, 8.225], [10.262, 6.432, 11.35], [3.932, 4.242, 10.124], [6.364, 1.635, 5.936], [6.609, 4.301, 10.273], [6.475, 1.238, 7.518], [7.863, 3.31, 10.57], [3.366, 1.736, 6.29], [7.773, 1.135, 8.502], [0.888, 9.844, 7.591], [3.348, 7.042, 11.677], [8.456, 7.984, 7.168], [6.737, 3.186, 5.691], [3.48, 5.534, 12.26], [7.412, 0.201, 9.774], [1.851, 8.677, 5.407], [3.489, 3.114, 20.281], [3.329, 2.017, 24.009], [5.274, 7.182, 19.855], [6.838, 3.354, 20.355], [-0.277, 8.164, 20.376], [1.578, 0.869, 24.433], [5.178, 9.174, 14.937], [3.398, 9.742, 18.876], [1.576, 9.935, 22.906], [5.082, 9.933, 22.904], [-0.015, 4.04, 18.606], [3.329, 3.27, 22.427], [1.585, 2.064, 16.944], [5.081, 8.56, 24.374], [8.579, 8.559, 24.385], [6.84, 8.522, 22.422], [1.447, 9.657, 20.482], [1.577, 6.121, 24.434], [5.02, 9.616, 20.801], [3.329, 0.546, 22.618], [8.576, 4.68, 22.91], [6.828, 5.798, 22.614], [5.08, 0.868, 24.432], [8.717, 9.745, 20.781], [6.868, 8.296, 20.378], [3.328, 7.268, 24.006], [1.591, 5.597, 19.044], [-0.179, 8.522, 22.422], [6.831, 3.272, 22.425], [8.469, 1.898, 20.402], [0.266, 2.949, 15.192], [1.661, 1.925, 20.396], [-0.172, 0.549, 22.617], [1.575, 4.681, 22.912], [3.327, 5.795, 22.619], [-0.201, 3.006, 20.357], [5.143, 4.408, 20.845], [5.08, 3.31, 24.38], [-0.182, 1.46, 18.726], [6.831, 0.549, 22.614], [5.672, 7.838, 17.108], [2.357, 1.436, 14.626], [-0.172, 3.271, 22.43], [1.574, 8.561, 24.374], [5.079, 6.12, 24.433], [6.831, 2.016, 24.008], [5.079, 4.682, 22.909], [4.75, 6.122, 18.155], [3.33, 8.52, 22.422], [6.839, 9.804, 19.009], [7.442, 9.357, 16.143], [5.055, 0.392, 19.111], [5.254, 1.912, 20.474], [8.586, 4.341, 20.793], [1.531, 7.059, 20.632], [6.83, 7.268, 24.005], [3.056, 7.068, 18.583], [8.574, 3.308, 24.384], [8.49, 0.435, 19.053], [1.83, 0.596, 18.867], [-0.175, 7.269, 24.007], [1.499, 4.401, 20.741], [8.576, 6.116, 24.435], [8.579, 9.93, 22.908], [8.578, 0.865, 24.435], [-0.174, 5.796, 22.619], [3.216, 8.281, 20.247], [8.774, 0.888, 16.845], [3.509, 1.731, 18.699], [-0.509, 2.753, 17.107], [1.578, 3.31, 24.385], [-0.172, 2.015, 24.012], [2.112, 6.329, 14.75], [4.948, 1.236, 14.874], [7.322, 0.965, 14.745], [2.64, 3.81, 15.255], [6.713, 3.28, 17.373], [0.051, 8.46, 17.514], [1.732, 2.518, 15.458], [1.083, 8.804, 14.695], [5.315, 10.413, 17.027], [5.828, 9.128, 16.29], [0.366, 7.287, 18.493], [2.534, 5.378, 15.818], [8.281, 0.116, 15.519], [-0.914, 9.208, 18.509], [6.294, 4.451, 18.352], [1.532, 5.251, 16.954], [5.722, 3.03, 16.304], [3.963, 5.619, 16.325], [8.152, 3.58, 16.906], [-0.45, 7.906, 16.238], [8.494, 7.204, 20.282], [6.834, 2.079, 18.42], [3.408, 4.615, 18.908], [1.192, 9.484, 17.314], [-0.995, 10.145, 14.803]]}, "run_times": ["melt and quench of 2 cells with the learned potential PET-MAD, 64 runs (169 atoms): 3,320 to 8,867 s each on 4 vCPUs (AMD EPYC).", "r²SCAN relaxation, 127 runs (169 atoms): 142 to 1,340 s each on 16 vCPUs (AMD EPYC, Intel Xeon).", "HSE06 single point, 4 runs (169 atoms): 420 to 1,516 s each on 16 vCPUs (AMD EPYC, Intel Xeon)."]}